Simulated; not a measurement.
{"formula": "RbNa2CeBr6", "space_group": "R3", "property": "relaxed structure and formation energy", "method": {"name": "r²SCAN+U (U = 1 eV on Ce)", "program": "dft", "known_error": "On oxides and halides of Ce and uranium in our tests, it missed measured formation enthalpies by 0.04 eV per atom on average."}, "notes": ["A learned potential took the relaxation's first steps, and DFT finished it. No distortion of lower symmetry was looked for, except any that an order of spins or orbitals brings, so the crystal may be unstable against one.", "The hull is built from a list of measured and predicted phases of these elements, in the same method. Most of those were relaxed by a learned potential and then loosely by DFT, which in a few left the potential's cell as it was.", "The energies of the metals with a U, and of O₂, F₂ and Cl₂, each have a shift that is fitted to measured formation enthalpies.", "A label such as Na1 counts that element's sites, in the structure's order.", "The formation energy is relative to bcc Rb, bcc Na, Ce's fitted energy and solid Br₂.", "Our list of phases has no other structure of this formula, so none was compared.", "The electrons with a U may settle in several states, and this is the lowest that a search found in this cell. The moment on Ce is the spin alone, without the orbital moment, which opposes the spin and is usually larger.", "In our tests on UO₂, CeO₂ and CeF₃, the gap in r²SCAN+U was about 1 to 3 eV too narrow (against the measured gaps in Chen and Kaltsoyannis, J. Phys. Chem. C 126, 11426, 2022; Lukens et al., Chemical Science, 2023; and Itoh et al., Journal of Luminescence, 2009).", "r²SCAN+U can choose the wrong magnetic order, or give one to a crystal that really has none."], "caution": "Some of these results are doubtful; see the notes after them.", "values": {"formation_energy_eV_per_atom": -2.009, "energy_above_hull_meV_per_atom": 33, "band_gap_eV": 2.15, "gap_is_direct": true, "least_direct_gap_eV": 2.15, "density_g_per_cm3": 3.54, "volume_Å3_per_atom": 35.27, "magnetic_order": "ferromagnetic", "kind_of_order_is_decided_in_this_method": false, "net_moment_μB_per_formula_unit": 1.0, "dimensions_of_bonding": 3, "is_polar": true, "nearest_neighbours_Å": {"Na–Br": 2.92, "Ce–Br": 2.93, "Rb–Br": 3.34}, "neighbours": {"Rb": "6 Br (3 at 3.34 and 3 at 3.54 Å) [RbBr₆ octahedron, angles 76 to 110°]", "Na1": "6 Br (3 at 2.92 and 3 at 3.04 Å) [NaBr₆ octahedron, angles 81 to 98°]", "Na2": "6 Br (3 at 2.97 and 3 at 3.06 Å) [NaBr₆ octahedron, angles 77 to 98°]", "Ce": "6 Br (3 at 2.93 and 3 at 2.94 Å) [CeBr₆ octahedron, angles 82 to 98°]", "Br1": "1 Ce at 2.94 Å, 2 Na at 2.97 and 3.04 Å and 1 Rb at 3.54 Å", "Br2": "2 Na at 2.92 and 3.06 Å, 1 Ce at 2.93 Å and 1 Rb at 3.34 Å"}, "lowest_mixture_of_other_formulas": [{"formula": "NaBr", "space_group": "Fm-3m", "share_of_atoms": 0.4, "formation_energy_eV_per_atom": -1.807, "structure_is_from": "the Materials Project"}, {"formula": "Rb2CeBr5", "space_group": "Pnma", "share_of_atoms": 0.4, "formation_energy_eV_per_atom": -2.176, "structure_is_from": "the Materials Project"}, {"formula": "CeBr3", "space_group": "P6_3/m", "share_of_atoms": 0.2, "formation_energy_eV_per_atom": -2.246, "structure_is_from": "the Materials Project"}], "energy_above_that_mixture_meV_per_atom": 33}, "structure": {"cell": {"a": 7.666, "c": 20.79}, "sites": [["Rb", "3a", 0, 0, 0], ["Na", "3a", 0, 0, 0.2031], ["Na", "3a", 0, 0, 0.7169], ["Ce", "3a", 0, 0, 0.5225], ["Br", "9b", 0.0059, 0.3409, 0.7871], ["Br", "9b", 0.0872, 0.7379, 0.2818]], "relaxed_in": "r²SCAN+U (U = 1 eV on Ce)", "before_relaxation": {"source": "a calculated one from the Alexandria database", "space_group": "R3", "cell": {"a": 7.752, "c": 21.094}, "sites": [["Rb", "3a", 0, 0, 0], ["Na", "3a", 0, 0, 0.2025], ["Na", "3a", 0, 0, 0.7158], ["Ce", "3a", 0, 0, 0.5211], ["Br", "9b", 0.0013, 0.3409, 0.7859], ["Br", "9b", 0.0852, 0.7316, 0.2789]]}}, "notes_on_the_results": {"notes": ["Through its 6 Br, Na1 shares edges with 3 Ce, and corners with 6 Na (Na–Br–Na 130 to 152°). Through its 6 Br, Na2 shares a face with 1 Ce, and corners with 6 Na (Na–Br–Na 130 to 152°) and 3 Ce. Through its 6 Br, Ce shares a face with 1 Na, edges with 3 Na, and corners with 3 Na. That count leaves out Rb.", "The magnetic order is undecided, since the lowest states are too close to rank with confidence. The spins lie 7.7 Å or more apart and hardly couple, so they would be paramagnetic at all but the lowest temperatures.", "Occupations of the f shells' natural orbitals, out of 1 for each spin, with U = 1 eV on Ce: Ce, majority 1.00, 0.03 × 3, 0.01 × 3 and minority 0.02 × 3, 0.01 × 3, 0.00.", "The band gap is direct, at a point near k = (0.47, −0.34, 0.6). Both edges of the gap belong to the majority spin. The valence bands are as high at the zone-boundary point k = (0.5, 0, 0.5), to within 0.01 eV. Here k is in the reciprocal axes of the conventional cell."]}, "run_times": {"relaxation_and_ground_state": ["The learned potential PET-MAD, first guess at the structure, which DFT may not use (10 atoms): 10 s on 4 vCPUs (Intel Xeon).", "r²SCAN+U single point, 8 runs: from 10 s (10 atoms, 16 k-points, spin-polarised, light settings) to 92 s (10 atoms, 3×3×3 k-mesh, spin-polarised) on 4 vCPUs, summing to 3.8 min.", "r²SCAN+U single point, 2 runs (20 atoms, 16 k-points, spin-polarised, light settings): 24 to 26 s each on 16 vCPUs (Intel Xeon).", "r²SCAN+U search for the lowest filling of the orbitals, 2 runs (10 atoms, 2×2×2 k-mesh, spin-polarised, light settings): 13 to 41 s each on 4 vCPUs.", "r²SCAN+U relaxation, 4 runs (spin-polarised): from 27 s (10 atoms, 5×5×5 k-mesh, 2 steps) to 3.3 min (20 atoms, 64 k-points, 2 steps) on 16 vCPUs, summing to 6.1 min.", "r²SCAN+U single point with band energies, 2 runs (10 atoms, 128 k-points, spin-polarised): 38 s (bands at 52 k-points) and 44 s (bands at 43 k-points) on 16 vCPUs.", "Together these used 2.5 vCPU-hours."]}}